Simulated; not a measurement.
{"material": "amorphous SiO₂/largely crystalline HfO₂ with an oxide layer of 50% Al and 50% Ta", "family": "dipole layers between amorphous silica and largely crystalline hafnia", "design": {"dopant": "Ta", "codopant": "Al", "share": 50}, "added_cations_1e14_per_cm2": {"Al": 3.63, "Ta": 3.63}, "method": "Learned potentials made this structure. NEP89 quenched the two films, and PET-MAD relaxed them, and then, with every mass set to 25 u, melted the middle of the stack at 5000 K, held it at 3200 K for 4.5 ps, cooled it to 1400 K in 9 ps and then to 100 K, and relaxed it. r²SCAN at 500 eV (PAW, Γ point, dipole correction) then relaxed it for up to 12 steps, towards 0.12 eV/Å. Atoms tagged 0 stayed where the potentials put them, and those tagged 2 moved as one body. The undoped stacks' and crystalline oxides' values were calculated beforehand in the DFT code, with the same PAW files. A threshold shift is the vacuum step of a blank, which is the same stack with a layer of HfO₂, less this stack's.", "check_against_measurements": "This method missed its check: for six elements, differences between mean shifts were 0.32 V off, where 0.25 was allowed and predicting no change gives 0.44. That supports a large change's direction, and not its size. The other quantities are unchecked. Measured with Al alone, in other stacks: +40 mV for each 10¹⁴/cm² (Suarez-Segovia et al., IEEE Electron Device Letters), and +0.12 V for 0.56 nm of its oxide (Zheng et al., IEEE Transactions on Electron Devices, 2022).", "limits": "There is no silicon channel, gate metal or fixed charge, and the layer was put at the interface by hand. The potentials have no explicit long-range electrostatics. PET-MAD's energies favour large dipoles more than r²SCAN's do, so it probably exaggerates differences between layers. The slab's free faces can set its gap. The melt's height is fixed by an assumed volume for each oxide, which the added thickness mostly repeats.", "note": "This is one small glass. Its step scatters from glass to glass by 0.6 to 1.2 V, depending on the layer, so only the mean of many is a prediction. A state's shares are as the DFT code divides it among the atoms, and another division would give other shares.", "zero_of_the_shifts": "The blank only adds HfO₂ to HfO₂, which should shift nothing, yet its vacuum step lies 0.26 ± 0.05 V from that of the stack with no layer, for an unknown cause. So the zero of these shifts is unsure by about that much, and those from the blank were mostly more negative than the measured ones.", "threshold_shift_of_all_cells_V": {"mean": 0.101, "standard_error": 0.066, "cells": 125, "mean_from_the_stack_with_no_layer": 0.368}, "r2SCAN": {"vacuum_step_hafnia_less_silica_eV": -2.756, "slab_gap_eV": 3.545, "highest_filled_state_shares": {"O": 0.96, "Si": 0.03, "Hf": 0.0, "Al": 0.01, "Ta": 0.0}, "lowest_empty_state_shares": {"O": 0.41, "Si": 0.0, "Hf": 0.59, "Al": 0.0, "Ta": 0.0}, "threshold_shift_V": 1.342, "largest_force_left_eV_per_angstrom": 0.077, "dopants": {"Al": {"effective_coordination_number": 3.93, "oxygen_bond_angstrom": 1.771, "share_of_its_oxygens_on_Si": 0.2, "share_of_its_oxygens_on_Hf": 0.53}, "Ta": {"effective_coordination_number": 4.46, "oxygen_bond_angstrom": 1.902, "share_of_its_oxygens_on_Si": 0.17, "share_of_its_oxygens_on_Hf": 0.56}}, "Si_O_Si_bridges": 45, "oxygens_on_one_Si": 6, "O_O_bonds": 0}, "structure_from_the_learned_potentials": {"cell_angstrom": [10.5, 10.5, 29.0], "elements": "O O O O O Si Si O Si Si Si O Si Si O O O Si O Si Si O O Si Si Si O O O O O Si O O O O O O O O Si O O O Si O O O O O O O O Si O O O Si Si O Si Si Si O Si O Si O O O O O Hf O O O Hf O Hf O O O O O O O Hf O O O Hf Hf O O O O Hf O O O O O O Hf Hf O Hf O Hf O O Hf O O Hf Hf O O Hf O Hf O Hf O Hf O Hf O O Hf O Hf O O Hf O O O O O O O Hf Hf O Al O O O O O O O Al Ta O O O O Ta O Ta O O O Ta Al Al", "tags": "101011000000111100101101001100010011001110100001010111001011010010110110211222221212112212212221212111111112222111222112211211122212121221211211111111111111111111111111", "positions_angstrom": [[9.272, 7.237, 10.309], [6.463, 9.793, 5.219], [7.786, 5.828, 12.332], [7.145, 3.904, 5.6], [0.747, 7.524, 14.205], [9.273, 0.77, 8.953], [5.062, 9.721, 6.057], [4.737, 3.018, 6.143], [2.286, 0.317, 6.136], [1.471, 7.931, 7.406], [6.609, 5.971, 8.492], [3.157, 4.156, 7.873], [3.674, 5.212, 11.938], [8.381, 5.964, 10.782], [1.058, 8.077, 9.018], [4.046, 3.848, 12.743], [5.326, 6.929, 8.118], [5.747, 4.28, 6.334], [5.01, 6.154, 12.1], [3.699, 2.698, 7.333], [10.386, 8.462, 10.135], [4.915, 2.277, 10.961], [3.79, 0.089, 5.5], [4.676, 2.37, 12.561], [8.681, 3.822, 6.168], [6.807, 9.943, 8.486], [9.688, 9.869, 9.646], [6.939, 8.109, 12.111], [4.597, 8.189, 5.947], [6.177, 4.528, 7.885], [0.676, 4.201, 8.512], [3.759, 1.746, 9.961], [8.748, 3.639, 7.787], [8.982, 10.395, 5.28], [2.457, 5.793, 12.871], [6.925, 5.968, 10.037], [1.889, 9.407, 6.848], [8.011, 6.479, 7.771], [9.754, 2.145, 9.695], [7.644, 0.817, 8.815], [2.226, 4.118, 9.229], [4.516, 2.015, 8.552], [3.557, 1.247, 12.945], [9.978, 0.842, 7.496], [9.97, 1.032, 5.88], [5.452, 10.163, 7.596], [8.366, 7.775, 5.457], [2.381, 2.64, 9.906], [2.732, 6.909, 7.153], [0.38, 8.692, 11.616], [0.962, 0.732, 5.272], [0.822, 10.304, 14.2], [3.294, 0.278, 10.49], [6.431, 6.723, 12.743], [9.45, 2.54, 5.521], [2.49, 1.681, 7.01], [7.588, 0.195, 12.128], [7.912, 9.303, 5.798], [6.588, 9.551, 11.537], [6.529, 9.305, 9.924], [9.066, 6.73, 6.512], [7.374, 1.116, 13.479], [4.341, 6.862, 6.808], [4.889, 5.607, 5.903], [3.604, 10.345, 12.067], [9.337, 5.275, 5.83], [9.715, 3.661, 9.097], [5.148, 9.919, 12.093], [0.046, 7.358, 6.842], [2.956, 5.064, 10.429], [9.181, 4.625, 10.297], [7.828, 9.237, 7.432], [9.582, 9.348, 22.241], [2.108, 5.64, 19.566], [2.006, 9.464, 19.541], [0.195, 0.598, 21.962], [6.914, 7.597, 23.332], [5.762, 2.348, 23.771], [4.323, 2.346, 22.252], [2.954, 9.339, 23.714], [7.247, 9.361, 19.679], [0.51, 5.848, 23.777], [8.435, 2.683, 16.345], [5.763, 5.851, 23.771], [2.027, 2.159, 19.62], [7.234, 2.247, 19.708], [6.914, 4.098, 23.337], [2.953, 5.842, 23.725], [4.376, 0.77, 18.412], [0.196, 4.096, 21.965], [9.579, 2.348, 22.244], [0.984, 7.474, 19.575], [2.917, 0.596, 21.766], [5.442, 4.096, 21.956], [2.954, 2.338, 23.73], [4.716, 9.343, 20.104], [9.581, 5.848, 22.24], [4.765, 2.514, 20.169], [0.51, 2.345, 23.781], [9.958, 2.402, 20.199], [7.336, 6.078, 19.559], [7.4, 0.509, 17.811], [5.264, 4.203, 18.17], [6.546, 3.688, 16.576], [8.587, 6.069, 17.708], [0.841, 2.146, 16.004], [8.885, 9.357, 18.197], [5.444, 7.594, 21.946], [4.325, 5.844, 22.251], [2.92, 7.584, 21.766], [8.201, 2.351, 23.709], [6.21, 7.67, 19.926], [4.796, 5.794, 20.151], [7.858, 4.111, 18.278], [1.662, 7.593, 23.351], [1.661, 4.093, 23.357], [8.17, 4.098, 21.752], [10.038, 7.532, 18.198], [3.737, 5.794, 18.276], [8.17, 0.602, 21.752], [6.911, 0.598, 23.335], [10.186, 5.757, 20.157], [0.867, 0.529, 19.92], [8.201, 9.348, 23.702], [0.916, 4.065, 19.886], [10.2, 0.702, 18.287], [6.05, 0.582, 19.625], [2.918, 4.085, 21.773], [0.511, 9.345, 23.778], [4.327, 9.344, 22.243], [0.074, 3.754, 18.094], [1.663, 0.594, 23.353], [5.298, 9.348, 16.525], [0.198, 7.598, 21.957], [6.38, 4.205, 19.841], [5.762, 9.348, 23.765], [8.202, 5.852, 23.704], [9.986, 9.326, 20.101], [8.172, 7.596, 21.75], [2.846, 3.726, 17.824], [5.067, 7.545, 18.28], [5.44, 0.598, 21.95], [8.857, 2.292, 18.381], [3.609, 9.254, 18.162], [7.129, 4.236, 14.675], [1.353, 3.602, 16.834], [4.266, 6.396, 16.287], [2.504, 7.505, 18.133], [8.649, 2.138, 13.685], [7.123, 0.206, 14.778], [10.243, 4.614, 13.573], [5.61, 2.021, 16.341], [6.079, 2.108, 13.283], [1.122, 8.934, 13.129], [0.734, 0.231, 15.962], [9.342, 5.2, 16.054], [7.632, 7.939, 17.345], [6.2, 7.083, 14.341], [6.78, 5.808, 16.709], [8.876, 3.753, 14.728], [2.256, 10.097, 16.848], [1.118, 5.737, 14.16], [1.663, 4.96, 15.748], [2.773, 9.169, 12.695], [9.727, 9.718, 16.394], [5.826, 7.389, 16.196], [6.282, 0.394, 16.282], [3.626, 2.39, 18.795]]}, "structure_after_r2SCAN": {"cell_angstrom": [10.5, 10.5, 29.0], "elements": "O O O O O Si Si O Si Si Si O Si Si O O O Si O Si Si O O Si Si Si O O O O O Si O O O O O O O O Si O O O Si O O O O O O O O Si O O O Si Si O Si Si Si O Si O Si O O O O O Hf O O O Hf O Hf O O O O O O O Hf O O O Hf Hf O O O O Hf O O O O O O Hf Hf O Hf O Hf O O Hf O O Hf Hf O O Hf O Hf O Hf O Hf O Hf O O Hf O Hf O O Hf O O O O O O O Hf Hf O Al O O O O O O O Al Ta O O O O Ta O Ta O O O Ta Al Al", "tags": "101011000000111100101101001100010011001110100001010111001011010010110110211222221212112212212221212111111112222111222112211211122212121221211211111111111111111111111111", "positions_angstrom": [[9.302, 7.226, 10.252], [6.463, 9.793, 5.219], [7.844, 5.83, 12.28], [7.145, 3.904, 5.6], [0.723, 7.606, 14.16], [9.279, 0.761, 8.951], [5.062, 9.721, 6.057], [4.737, 3.018, 6.143], [2.286, 0.317, 6.136], [1.471, 7.931, 7.406], [6.609, 5.971, 8.492], [3.157, 4.156, 7.873], [3.684, 5.236, 11.89], [8.428, 5.953, 10.726], [1.09, 8.071, 9.007], [4.048, 3.904, 12.771], [5.326, 6.929, 8.118], [5.747, 4.28, 6.334], [5.043, 6.149, 11.973], [3.699, 2.698, 7.333], [10.406, 8.45, 10.086], [4.868, 2.368, 10.93], [3.79, 0.089, 5.5], [4.684, 2.434, 12.526], [8.681, 3.822, 6.168], [6.807, 9.943, 8.486], [9.701, 9.855, 9.632], [7.008, 8.11, 12.014], [4.597, 8.189, 5.947], [6.177, 4.528, 7.885], [0.676, 4.201, 8.512], [3.743, 1.758, 9.946], [8.748, 3.639, 7.787], [8.982, 10.395, 5.28], [2.499, 5.892, 12.814], [6.952, 5.962, 10.03], [1.889, 9.407, 6.848], [8.011, 6.479, 7.771], [9.768, 2.131, 9.691], [7.648, 0.804, 8.845], [2.213, 4.106, 9.209], [4.516, 2.015, 8.552], [3.618, 1.281, 12.956], [9.978, 0.842, 7.496], [9.97, 1.032, 5.88], [5.452, 10.163, 7.596], [8.366, 7.775, 5.457], [2.353, 2.622, 9.88], [2.732, 6.909, 7.153], [0.442, 8.643, 11.555], [0.962, 0.732, 5.272], [0.694, 10.395, 13.984], [3.335, 0.292, 10.519], [6.467, 6.716, 12.591], [9.45, 2.54, 5.521], [2.49, 1.681, 7.01], [7.601, 0.223, 11.96], [7.912, 9.303, 5.798], [6.59, 9.546, 11.475], [6.462, 9.277, 9.886], [9.066, 6.73, 6.512], [7.404, 1.15, 13.297], [4.341, 6.862, 6.808], [4.889, 5.607, 5.903], [3.65, 10.371, 12.09], [9.337, 5.275, 5.83], [9.724, 3.639, 9.08], [5.183, 9.898, 12.123], [0.046, 7.358, 6.842], [2.942, 5.044, 10.412], [9.209, 4.607, 10.282], [7.828, 9.237, 7.432], [9.421, 9.341, 21.91], [1.952, 5.622, 19.2], [1.859, 9.431, 19.235], [0.034, 0.591, 21.631], [6.753, 7.59, 23.001], [5.601, 2.341, 23.44], [4.162, 2.339, 21.921], [2.793, 9.332, 23.383], [7.09, 9.375, 19.416], [0.349, 5.841, 23.446], [8.335, 2.702, 16.078], [5.602, 5.844, 23.44], [1.886, 2.144, 19.348], [7.08, 2.24, 19.414], [6.753, 4.091, 23.006], [2.792, 5.835, 23.394], [4.234, 0.742, 18.125], [0.035, 4.089, 21.634], [9.418, 2.341, 21.913], [0.9, 7.46, 19.229], [2.756, 0.589, 21.435], [5.282, 4.089, 21.624], [2.793, 2.331, 23.399], [4.557, 9.316, 19.788], [9.42, 5.841, 21.909], [4.609, 2.526, 19.844], [0.35, 2.338, 23.45], [9.813, 2.367, 19.89], [7.182, 6.06, 19.303], [7.306, 0.504, 17.541], [5.172, 4.265, 17.828], [6.462, 3.713, 16.247], [8.498, 6.048, 17.5], [0.671, 2.235, 15.676], [8.767, 9.353, 17.888], [5.283, 7.587, 21.615], [4.164, 5.837, 21.92], [2.759, 7.577, 21.435], [8.04, 2.344, 23.378], [6.069, 7.672, 19.603], [4.618, 5.786, 19.829], [7.741, 4.095, 18.012], [1.501, 7.586, 23.02], [1.5, 4.086, 23.026], [8.009, 4.091, 21.421], [9.939, 7.547, 17.897], [3.604, 5.749, 17.911], [8.009, 0.595, 21.421], [6.75, 0.591, 23.004], [10.02, 5.739, 19.816], [0.728, 0.511, 19.601], [8.04, 9.341, 23.371], [0.787, 4.052, 19.596], [10.14, 0.736, 17.921], [5.923, 0.576, 19.329], [2.757, 4.078, 21.442], [0.35, 9.338, 23.447], [4.166, 9.337, 21.912], [-0.031, 3.719, 17.823], [1.502, 0.587, 23.022], [5.209, 9.375, 16.275], [0.037, 7.591, 21.626], [6.22, 4.201, 19.521], [5.602, 9.341, 23.434], [8.041, 5.845, 23.373], [9.82, 9.379, 19.785], [8.011, 7.589, 21.418], [2.753, 3.654, 17.531], [4.924, 7.527, 17.971], [5.28, 0.591, 21.619], [8.722, 2.281, 18.084], [3.488, 9.246, 17.832], [7.135, 4.283, 14.4], [1.244, 3.619, 16.568], [4.193, 6.367, 15.978], [2.385, 7.5, 17.792], [8.693, 2.156, 13.47], [7.143, 0.226, 14.584], [10.278, 4.692, 13.422], [5.53, 2.032, 16.095], [6.127, 2.163, 13.155], [1.13, 8.968, 13.056], [0.566, 0.305, 15.741], [9.288, 5.202, 15.868], [7.494, 7.94, 17.163], [6.191, 7.106, 14.163], [6.723, 5.821, 16.471], [8.878, 3.782, 14.484], [2.1, 10.153, 16.586], [1.118, 5.832, 14.057], [1.627, 5.08, 15.673], [2.801, 9.225, 12.751], [9.576, 9.712, 16.099], [5.748, 7.394, 15.969], [6.199, 0.408, 16.016], [3.466, 2.328, 18.503]]}, "run_times": ["melt and quench of 2 cells with the learned potential PET-MAD, 64 runs (168 atoms): 2,241 to 5,120 s each on 4 vCPUs (AMD EPYC, Intel Xeon).", "r²SCAN relaxation, 128 runs (168 atoms): 85 to 1,260 s each on 16 vCPUs (AMD EPYC, Intel Xeon).", "HSE06 single point, 3 runs (168 atoms): 426 to 1,190 s each on 16 vCPUs (AMD EPYC, Intel Xeon)."]}